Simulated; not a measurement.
{"formula": "MoRu3", "space_group": "Pmmn", "property": "surface energy and work function", "of": {"face": "(0 1 0)", "terminations": ["2 Ru, with MoRu at 1.37 Å beneath it as cut", "MoRu, with 2 Ru at 1.37 Å beneath it as cut"]}, "method": {"name": "r²SCAN on a slab", "program": "dft", "known_error": "In our r²SCAN tests, work functions were 0.2 eV too low on average and up to 0.7 (37 faces of 16 crystals), and five elements' mean surface energies within 21% of measurement; compounds' are untested."}, "notes": ["The surface stress is rough: in our test on one face of a metal, it went from 0.8 to 1.9 N/m with the mesh and the thickness.", "The cut breaks 29.3 Mo–Ru (2.68 to 2.75 Å) and 29.3 Ru–Ru (2.68 to 2.74 Å) bonds per nm², for the two new faces together.", "The slab's two sides differ, so its energy and stress are their means, and any pair of numbers is in the order of the terminations.", "The slab is bare and stoichiometric. A learned potential (PET-OMat) chose its cut and starting positions, from which r²SCAN relaxed it, with its middle held. A reconstruction may have been missed, and no other thickness was tried."], "caution": "The crystal's structure or ground state is in some doubt; see the notes after the results.", "structure": {"origin_choice": 2, "cell": {"a": 4.322, "b": 5.464, "c": 4.737}, "sites": [["Mo", "2a", 0.25, 0.25, 0.1625], ["Ru", "2b", 0.25, 0.75, 0.1688], ["Ru", "4e", 0.25, 0.5008, 0.666]], "relaxed_in": "r²SCAN", "starting_structure": "a calculated one from the Alexandria database", "slab": {"atoms": 24, "thickness_A": 16.4, "surface_cell": {"a": 4.32, "b": 4.74, "gamma": 90.0}}}, "values": {"mean_surface_energy_J_per_m2": 3.22, "work_function_eV": [4.45, 4.16], "mean_tensile_surface_stress_averaged_over_directions_N_per_m": 2.8, "outer_atoms_move_out_from_slab_middle_A": [{"Ru": -0.11}, {"Mo": -0.14, "Ru": -0.12}]}, "ground_state": {"method": "r²SCAN", "program": "dft", "energy_above_hull_meV_per_atom": 15, "magnetic_order": "none"}, "notes_on_the_results": {"notes": ["Another cut of this face gives 3.23 J/m².", "The remaining notes are on the crystal's structure and ground state.", "The crystal lies 15 meV per atom above another structure of this formula, one from the Materials Project in space group P6_3/mmc."]}, "run_times": {"this_property": ["The learned potential PET-OMat, first guess at the structure, which DFT may not use (8 atoms): 9 s on 4 vCPUs (AMD EPYC).", "The learned potential PET-OMat, screening and relaxations of candidate slabs, 3 runs (at most 112 atoms): from 25 s (1 face) to 1.7 min (12 faces) on 16 vCPUs, summing to 3.0 min.", "r²SCAN relaxation in a fixed cell, 4 runs (cell with vacuum): from 18 s (24 atoms, 63 k-points, 4 steps) to 54 s (48 atoms, 36 k-points, 7 steps) on 16 vCPUs (AMD EPYC), summing to 2.2 min.", "r²SCAN single point, 8 runs: from 9 s (8 atoms, 1,820 k-points) to 63 s (48 atoms, 78 k-points, cell with vacuum) on 16 vCPUs (AMD EPYC), summing to 3.6 min.", "Together these used 2.4 vCPU-hours.", "These runs were for 4 cuts of its faces together."]}}